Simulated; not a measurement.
{"formula": "CaTi4(PO4)6", "space_group": "R-3", "property": "relaxed structure and formation energy", "method": {"name": "r²SCAN", "program": "dft", "known_error": "On oxides and halides in our tests, it missed measured formation enthalpies by 0.07 eV per atom and volumes by 1% on average. Its competing phases and elements may have used any of our builds. Put on one zero, their energies agreed within 0.13 meV per atom in nine of ten, but about one magnetic run in fifty ended in another state."}, "notes": ["A learned potential took the relaxation's first steps, and DFT finished it. No distortion of lower symmetry was looked for, except any that an order of spins or orbitals brings, so the crystal may be unstable against one.", "The hull is built from a list of measured and predicted phases of these elements, in the same method. Most of those were relaxed by a learned potential and then loosely by DFT, which in a few left the potential's cell as it was.", "In our tests the cohesive energies of 22 transition metals missed by 0.4 eV per atom on average, and a compound carries its elements' errors in proportion.", "A label such as Ti1 counts that element's sites, in the structure's order.", "The formation energy is relative to fcc Ca, ω-Ti (lower in r²SCAN than its usual form), black P (measured enthalpies usually start from red P or else from white P, which lies higher) and O₂ molecules.", "Our list of phases has no other structure of this formula, so none was compared.", "In a wide-gap oxide of Ti, V, Nb, Ta, Mo or W, the gap in r²SCAN is typically 0 to 15% below the measured edge of absorption, by our tests."], "structure": {"cell": {"a": 8.402, "c": 22.045}, "sites": [["Ca", "3a", 0, 0, 0], ["Ti", "6c", 0, 0, 0.1479], ["Ti", "6c", 0, 0, 0.3583], ["P", "18f", 0.0055, 0.2873, 0.7477], ["O", "18f", 0.0015, 0.812, 0.1929], ["O", "18f", -0.0089, 0.8171, 0.9135], ["O", "18f", 0.0666, 0.2134, 0.6949], ["O", "18f", 0.0672, 0.2165, 0.4047]], "relaxed_in": "r²SCAN", "before_relaxation": {"source": "a calculated one from the Materials Project", "space_group": "R-3", "cell": {"a": 8.562, "c": 22.101}, "sites": [["Ca", "3a", 0, 0, 0], ["Ti", "6c", 0, 0, 0.1484], ["Ti", "6c", 0, 0, 0.36], ["P", "18f", 0.0054, 0.2877, 0.7477], ["O", "18f", 0.0033, 0.8146, 0.1933], ["O", "18f", 0.0036, 0.8245, 0.9139], ["O", "18f", 0.0526, 0.2082, 0.6932], ["O", "18f", 0.0541, 0.21, 0.4073]]}}, "values": {"formation_energy_eV_per_atom": -2.848, "energy_above_hull_meV_per_atom": 0, "cohesive_energy_eV_per_atom": 5.97, "band_gap_eV": 3.34, "gap_is_direct": true, "least_direct_gap_eV": 3.34, "density_g_per_cm3": 2.96, "volume_Å3_per_atom": 12.84, "magnetic_order": "none", "dimensions_of_bonding": 3, "is_polar": false, "nearest_neighbours_Å": {"P–O": 1.52, "Ti–O": 1.87, "Ca–O": 2.43}, "neighbours": {"Ca": "6 O at 2.43 Å", "Ti1 and Ti2": "6 O at 1.87 to 2.02 Å [TiO₆ octahedron, angles 80 to 94°]", "P": "4 O (1 at 1.52, 1 at 1.53 and 2 at 1.54 Å)", "O1, O3 and O4": "1 P at 1.52 to 1.54 Å and 1 Ti at 1.87 to 1.97 Å (P–O–Ti 145 to 154°)", "O2": "1 P at 1.54 Å, 1 Ti at 2.02 Å (P–O–Ti 139°) and 1 Ca at 2.43 Å"}, "shortest_distances_of_other_pairs_Å": {"Ca–Ti": 3.26}, "lowest_mixture_of_other_formulas": [{"formula": "Ti2O(PO4)2", "space_group": "C2/m", "share_of_atoms": 0.371, "formation_energy_eV_per_atom": -2.845, "structure_is_by_analogy": true}, {"formula": "CaTi(PO4)2", "space_group": "C2/c", "share_of_atoms": 0.343, "formation_energy_eV_per_atom": -2.923, "structure_is_by_analogy": true}, {"formula": "TiP2O7", "space_group": "P2_1/c", "share_of_atoms": 0.286, "formation_energy_eV_per_atom": -2.691, "structure_is_by_analogy": true}], "energy_above_that_mixture_meV_per_atom": -20}, "notes_on_the_results": {"notes": ["Through its 6 O, Ca shares faces with 2 Ti, and corners with 6 P. Through its 6 O, Ti1 shares a face with 1 Ca, and corners with 6 P. Through its 6 O, Ti2 shares corners with 6 P. Through its 4 O, P shares corners with 1 Ca and 4 Ti.", "The relaxed crystal is itself among the listed phases, one from the Materials Project, and the Materials Project or the COD lists a sample in its space group.", "No moments survive from a start with parallel spins.", "The band gap is direct, at the zone-boundary point k = (0, 0.5, 1). Here k is in the reciprocal axes of the conventional cell."]}, "run_times": {"relaxation_and_ground_state": ["The learned potential PET-MAD, first guess at the structure, which DFT may not use (35 atoms): 15 s on 4 vCPUs (Intel Xeon).", "r²SCAN single point, 2 runs (35 atoms): 9 s (25 k-points, spin-polarised) and 10 s (98 k-points) on 16 vCPUs (AMD EPYC).", "r²SCAN relaxation (35 atoms, 25 k-points, 5 steps): 7 s on 16 vCPUs (AMD EPYC).", "r²SCAN single point with band energies, 2 runs (35 atoms, 25 k-points): 13 s (bands at 54 k-points) and 14 s (bands at 45 k-points) on 16 vCPUs (AMD EPYC).", "Together these used 15 vCPU-minutes."]}}